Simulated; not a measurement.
{"property": "cleavage", "host": "VAl3", "host_structure": "D0₂₂", "plane": "(0 0 1)", "series": ["The cleavage of D0₂₂ VAl3", "The cleavage of D0₂₂ crystals on (0 0 1)"], "definition": "The work of separation is the energy to part the crystal at a cut, per unit area, and so is the sum of the two new faces' energies. The rigid one moves the two sides apart with no atom relaxed, and the traction is its slope with the opening. The cut is the one with the lowest relaxed work that was found in the plane's own cell, and the lowest work also counts any wider cell that was searched. Griffith's toughness is the stress intensity at which a sharp mode-I crack on this plane releases the lowest work, by anisotropic elasticity in plane strain. It is given as a range over the directions of the crack's front. It leaves out lattice trapping and plastic flow, so a ductile metal's real toughness is far higher. The z axis is the plane's normal, so a slab's upper face is (0 0 1).", "method": "r²SCAN in VASP 6.6.1 (a patched build), on 16 atoms that are 16.5 Å thick, in a cell of 3.74 × 3.74 Å, with about 12.5 Å of vacuum once they're apart. The learned potential PET-MAD ranked 3 cuts of the plane's own cell, and searched the lowest for other forms, in 62 relaxations from shakes and bursts of heat. It searched 2 doubled cells and the 2×2 one likewise, for reconstructions and stepped cuts, in 530 more. r²SCAN then relaxed the starts that are listed, and every value and structure here is DFT's. No atom was added or removed, and a reconstruction of a longer period would be missed. Proposed forms in which a layer peels off were left out, since in a metastable crystal they begin another phase. So were clean faces on which the search's heat or hard shakes had put an atom on another element's site, or sunk one metal below another, which takes diffusion. The slab's middle, with 4 of its atoms, was held as in the crystal. The rest was relaxed on 64 k-points, and the energy is on 162 k-points, with Methfessel–Paxton smearing of 0.2 eV and, where its faces differ, a dipole correction. A relaxation had that only if the slab has a gap and its two vacuum levels differ by over 1 eV. The closed cell has the same points in the plane, and its cut was opened by lengthening its third vector, with fewer points along that as it opens, which can move the curve's tail by up to 3% of the work. All values are from plane waves to 600 eV and the PAW datasets V_sv_GW and Al. Stresses were corrected for the basis's Pulay stress. Moments, parallel on each face, were tried on any d elements among the atoms that lose bonds. A magnetic state is given if it's over 4 meV lower, so where moments are just setting in, a traction can be too high by a few per cent of the peak. PBEsol, RPBE and r²SCAN+rVV10 repeated the key energies, and the traction at r²SCAN's peak, as single points on its structures, strained to their own lattices, but for r²SCAN+rVV10, which is on r²SCAN's. The other functionals had the starting moments of r²SCAN's magnetic states, and tried no others. Bader's charges are from critic2. Neighbours are listed out to 3.23 Å, or to 1.22 times the nearest one's distance if that is more, and gaps are those on the k-mesh. There is no spin–orbit coupling, zero-point motion or temperature.", "known_errors": "The main method missed its check against published measurements, most of them taken from abstracts or at second hand: Griffith's toughness was off by 64% (1.3 MPa√m) at the median of 12 measured planes of metallic crystals, and too low in 9, as plastic flow adds to the real one, and the order was right in 60% of the pairs whose measurements differ by over 30%. The plane of lowest toughness was one that is seen to cleave most readily in 36 of 47 crystals. In a sample of planes, a finer k-mesh or a thicker slab moved the work by under 1%, but by 3% where a face reconstructs deeply. Single points in a second code, our DFT code, on the same structures gave most works within 2%, and all within about 4%. With dispersion a slab still attracts its images: twice the vacuum raised such functionals' works by up to 0.013 J/m², which is 3% of a layered crystal's. A harder search of the wider cells was then added wherever a wider form competes, except in metallic elements, but such a plane may have a still lower one. The traction is that of the cut of the lowest rigid work, and on the learned potential another cut's peak is over 10% lower in 4% of planes.", "doubts": ["Some of these results are doubtful; see the notes after them."], "rigid_work_of_separation_J_per_m2": {"r2SCAN": 4.4, "PBEsol": 4.58, "RPBE": 3.84, "r2SCAN+rVV10": 4.77}, "relaxed_work_of_separation_J_per_m2": {"r2SCAN": 4.33, "PBEsol": 4.4, "RPBE": 3.73, "r2SCAN+rVV10": 4.7}, "agreement_on_the_lowest_work": "The methods span 0.97 J/m², or 23% of their mean size.", "peak_traction_GPa": {"r2SCAN": 28.6, "PBEsol": 28.5, "RPBE": 25.3, "r2SCAN+rVV10": 29.3}, "agreement_on_the_traction": "The methods span 4 GPa, or 14% of their mean size.", "opening_at_the_peak_r2SCAN_ang": 0.64, "Griffith_toughness_r2SCAN_MPa_sqrt_m": [1.09, 1.1], "stiffness_along_the_normal_r2SCAN_GPa": 287, "cut": {"bonds_broken_in_the_cell": "4 V–Al of 2.78 Å, 4 Al–Al of 2.78 Å", "outermost_atoms": "2 Al on the upper face and 1 V + 1 Al on the lower", "gap_between_its_atomic_planes_ang": 2.06, "bonds_broken_per_nm2": 57.1, "rigid_work_per_broken_bond_r2SCAN_eV": 0.48}, "perfect_crystal_r2SCAN": {"space_group": "I4/mmm (139)", "conventional_cell_to_which_the_indices_refer": {"a_ang": 3.742, "c_ang": 8.234}, "atoms": [{"element": "V", "neighbours_ang": "4 Al at 2.646, 8 Al at 2.782", "bader_charge_e": -0.06}, {"element": "Al", "neighbours_ang": "4 V at 2.646, 8 Al at 2.782", "bader_charge_e": 0.14}, {"element": "Al", "neighbours_ang": "4 Al at 2.646, 4 Al at 2.782, 4 V at 2.782", "bader_charge_e": -0.04}]}, "rigid_opening_r2SCAN": {"columns": ["opening_ang", "energy_J_per_m2", "traction_GPa", "largest_moment_muB"], "rows": ["0 | 0.0 | 0.0 | –", "0.15 | 0.113 | 14.1 | –", "0.3 | 0.398 | 23.0 | –", "0.45 | 0.773 | 27.0 | 0.46", "0.6 | 1.192 | 28.6 | 0.62", "0.64 | 1.306 | 28.6 | 0.66", "0.8 | 1.758 | 27.6 | 0.8", "1.05 | 2.402 | 23.6 | 1.02", "1.4 | 3.112 | 17.2 | 1.21", "1.9 | 3.766 | 9.31 | 1.32", "2.6 | 4.174 | 3.34 | 1.37", "3.6 | 4.347 | 0.77 | 1.37", "apart | 4.396 | – | 1.36"]}, "starts_on_the_coarser_mesh_r2SCAN": [{"start": "the rigid cut", "work_J_per_m2": 4.46}, {"start": "a trial of moments", "work_J_per_m2": 4.33, "ended": "as the one given"}, {"start": "a shake of the best", "work_J_per_m2": 4.33}], "relaxed_slab_r2SCAN": {"work_function_eV": {"upper_face": 4.2, "lower_face": 4.38}, "moment_muB_per_cell": 0.67, "outermost_atoms_of_the_upper_face": [{"element": "Al", "depth_ang": 0.0, "moved_outwards_ang": -0.03, "moved_sideways_ang": 0.0, "neighbours_ang": "4 Al at 2.646, 2 V at 2.739, 2 Al at 2.769", "bader_charge_e": -0.03, "moment_muB": -0.04}, {"element": "V", "depth_ang": 2.0, "moved_outwards_ang": 0.03, "moved_sideways_ang": 0.0, "neighbours_ang": "4 Al at 2.646, 4 Al at 2.739, 4 Al at 2.813", "bader_charge_e": -0.02, "moment_muB": -0.17}, {"element": "Al", "depth_ang": 2.04, "moved_outwards_ang": -0.02, "moved_sideways_ang": 0.0, "neighbours_ang": "4 V at 2.646, 4 Al at 2.769, 4 Al at 2.783", "bader_charge_e": 0.1, "moment_muB": 0.0}], "outermost_atoms_of_the_lower_face": [{"element": "Al", "depth_ang": 0.0, "moved_outwards_ang": 0.15, "moved_sideways_ang": 0.0, "neighbours_ang": "4 V at 2.656, 4 Al at 2.896", "bader_charge_e": -0.08, "moment_muB": -0.06}, {"element": "V", "depth_ang": 0.23, "moved_outwards_ang": -0.07, "moved_sideways_ang": 0.0, "neighbours_ang": "4 Al at 2.656, 4 Al at 2.728", "bader_charge_e": 0.02, "moment_muB": 1.2}, {"element": "Al", "depth_ang": 2.21, "moved_outwards_ang": 0.0, "moved_sideways_ang": 0.0, "neighbours_ang": "4 Al at 2.646, 2 V at 2.728, 2 Al at 2.764, 2 V at 2.805, 2 Al at 2.896", "bader_charge_e": 0.02, "moment_muB": -0.02}], "structure": {"cell_ang": [[3.742, 0.0, 0.0], [0.0, 3.742, 0.0], [0.0, 0.0, 26.9]], "atoms_ang": ["V 1.871 -1.871 6.321", "Al 0.000 0.000 6.096", "Al 0.000 -1.871 8.306", "Al 1.871 0.000 8.306", "V 3.742 -3.742 10.396", "Al 1.871 -1.871 10.341", "Al 1.871 -3.742 12.426", "Al 3.742 -1.871 12.426", "V 5.613 -5.613 14.484", "Al 3.742 -3.742 14.484", "Al 3.742 -5.613 16.524", "Al 5.613 -3.742 16.524", "V 7.484 -7.484 18.625", "Al 5.613 -5.613 18.585", "Al 5.613 -7.484 20.626", "Al 7.484 -5.613 20.626"]}}, "notes_on_the_results": {"doubts": ["From either of two starts, a single point for PBEsol's value kept under half the moments of the state that it repeats, so it may be another magnetic state's.", "From either of two starts, a single point for RPBE's value kept under half the moments of the state that it repeats, so it may be another magnetic state's.", "r²SCAN gave the host's atoms at the faces moments of up to 1.36 μB, though the crystal isn't a magnet. It tends to overstate metals' magnetism."]}, "run_times": ["r²SCAN relaxation of the crystal, in VASP (4 atoms): 1,114 s on 16 vCPUs (AMD EPYC).", "a search of cuts and their faces on the learned potential PET-MAD (16 atoms): 129 s on 16 vCPUs (AMD EPYC).", "r²SCAN relaxation of a slab, in VASP, 2 runs (16 atoms): 542 to 903 s each on 16 vCPUs (Intel Xeon).", "r²SCAN relaxation of a slab, from a shake, in VASP (16 atoms): 2,537 s on 16 vCPUs (AMD EPYC).", "r²SCAN single point of the closed cell, in VASP (16 atoms): 204 s on 16 vCPUs (AMD EPYC).", "r²SCAN single point of a slab, in VASP, 2 runs (16 atoms): 818 to 1,267 s each on 16 vCPUs (AMD EPYC).", "r²SCAN single point of a partly opened cut, in VASP, 11 runs (16 atoms): 276 to 1,049 s each on 16 vCPUs (AMD EPYC).", "PBEsol relaxation of the crystal, in VASP (4 atoms): 89 s on 16 vCPUs (AMD EPYC).", "PBEsol single point of the closed cell, in VASP (16 atoms): 106 s on 16 vCPUs (AMD EPYC).", "PBEsol single point of a slab, in VASP, 4 runs (16 atoms): 298 to 389 s each on 16 vCPUs (AMD EPYC, Intel Xeon).", "PBEsol single point of a partly opened cut, in VASP, 2 runs (16 atoms): 391 to 402 s each on 16 vCPUs (AMD EPYC).", "RPBE relaxation of the crystal, in VASP (4 atoms): 99 s on 16 vCPUs (AMD EPYC).", "RPBE single point of the closed cell, in VASP (16 atoms): 113 s on 16 vCPUs (AMD EPYC).", "RPBE single point of a slab, in VASP, 3 runs (16 atoms): 465 to 479 s each on 16 vCPUs (Intel Xeon).", "RPBE single point of a partly opened cut, in VASP, 2 runs (16 atoms): 245 to 327 s each on 16 vCPUs (AMD EPYC).", "r²SCAN+rVV10 single point of the closed cell, in VASP (16 atoms): 134 s on 16 vCPUs (AMD EPYC).", "r²SCAN+rVV10 single point of a slab, in VASP, 2 runs (16 atoms): 1,016 to 2,026 s each on 16 vCPUs (AMD EPYC).", "r²SCAN+rVV10 single point of a partly opened cut, in VASP (16 atoms): 532 s on 16 vCPUs (AMD EPYC).", "a search of faces in a wider cell on the learned potential PET-MAD, 3 runs (32 to 64 atoms): 435 to 2,009 s each on 16 vCPUs (AMD EPYC).", "r²SCAN phonons and stiffness of the unstrained crystal, in VASP (32 atoms): 4,543 s on 32 vCPUs (AMD EPYC)."]}